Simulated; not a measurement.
{"formula": "Sc2CoAgSn2", "space_group": "P3m1", "property": "orbital make-up of the electronic states", "method": {"name": "r²SCAN, with Löwdin's projections of the states", "program": "our DFT code", "known_error": "In our tests on 61 crystals, our DFT code and VASP agreed within 0.05 eV on a centre and 1 point on a share nine times in ten, but another choice of orbitals often changes a share by 10 to 60% of itself, and typically moves a centre by 0.1 eV, or by 0.3 for an early metal's d and 0.7 for a metal's p."}, "notes": ["Our DFT code projects the states on free atoms' orbitals, made orthogonal by Löwdin's method, and our own script averages over energy, so counts and shares are approximate.", "A shell's centre is the mean energy of the middle 80% of its filled states, over all its element's atoms, and its marks are the means around their 10% and 90% points. Its count includes its share of the bonds, so a formally empty shell has one too.", "Energies are from the Fermi level, and states are counted down to −12 eV, or −17 for Sc 3d, Sn 5s and Sn 5p. A shell may have gaps between its marks, so its centre is a mean and needn't be a level. Weight in a distant band can pull a mark far out, and the centre too.", "Densities of states are of both spins, and are converged to about 5%, except beside narrow peaks and in dips. Those at the Fermi level are averaged over about 0.1 eV, so beside a steep edge they take in its tail.", "The rest of the states lies in shells that aren't named, such as most elements' outer s, or in no orbital, as between the atoms. Most metals' empty p shells aren't projected on, so their neighbours' counts and shares take in part of that weight.", "The d shell of Sc is wide enough to take in part of the neighbours' states, so its weight in the filled states and at the Fermi level can be too high.", "These states are calculated without spin–orbit coupling, which would split Sn 5p.", "The remaining notes are on the crystal's structure and ground state.", "r²SCAN puts the magnetic metals Cr, Fe and Co too low in energy beside many of their compounds, so one that has been made can seem unstable, most of all where that element is among its competing phases.", "r²SCAN can give a metal moments that are too large, or that the real one lacks, and can choose the wrong order."], "caution": "The crystal's structure or ground state is in some doubt; see the notes after the results.", "values": {"filled_shells": {"Sc 3d": {"electrons_per_atom": 1.9, "centre_eV": -1.74, "lower_mark_eV": -5.6, "upper_mark_eV": -0.3}, "Co 3d": {"electrons_per_atom": 7.8, "centre_eV": -2.01, "lower_mark_eV": -3.3, "upper_mark_eV": -0.6}, "Ag 4d": {"electrons_per_atom": 9.7, "centre_eV": -5.5, "lower_mark_eV": -6.0, "upper_mark_eV": -4.5}, "Sn 5s": {"electrons_per_atom": 1.4, "centre_eV": -7.84, "lower_mark_eV": -9.0, "upper_mark_eV": -3.8}, "Sn 5p": {"electrons_per_atom": 3.4, "centre_eV": -2.59, "lower_mark_eV": -5.2, "upper_mark_eV": -0.7}}, "states_at_the_fermi_level_per_eV_per_atom": 0.49, "mean_states_per_eV_per_atom_in_ranges_from_the_fermi_level": {"−1.5 to 0 eV": 0.81, "−0.3 to 0 eV": 0.54, "0 to 0.3 eV": 0.37, "0 to 1.5 eV": 0.49}, "shares_at_the_fermi_level_percent": {"Sc 3d": 43, "Co 3d": 29, "Sn 5p": 18, "Ag 4d": 2, "the rest": 7}, "states_at_the_fermi_level_per_eV_per_atom_of_its_element": {"Sc 3d": 0.64, "Co 3d": 0.84, "Ag 4d": 0.066, "Sn 5s": 0.007, "Sn 5p": 0.27}}, "structure": {"cell": {"a": 4.489, "c": 6.897}, "sites": [["Sc", "1a", 0, 0, 0], ["Sc", "1a", 0, 0, 0.4762], ["Co", "1b", "1/3", "2/3", 0.1785], ["Ag", "1c", "2/3", "1/3", 0.6627], ["Sn", "1b", "1/3", "2/3", 0.7797], ["Sn", "1c", "2/3", "1/3", 0.2489]], "relaxed_in": "r²SCAN", "starting_structure": "a calculated one, made by putting other elements into a structure from the Materials Project or the Crystallography Open Database and relaxing it with the learned potential PET-OMat"}, "ground_state": {"method": "r²SCAN", "program": "our DFT code", "energy_above_hull_meV_per_atom": 39, "magnetic_order": "antiferromagnetic"}, "notes_on_the_results": {"notes": ["Within 1.5 eV of the Fermi level the density of states, per eV and atom and averaged over about 0.1 eV, is highest (1.13) at the lower end of that range. Within 1.5 eV of the Fermi level it is lowest (0.18) at +0.40 eV.", "The remaining notes are on the crystal's structure and ground state.", "In its magnetic order, a distortion shifts atoms by up to 0.02 Å, which is averaged out in the structure that is given."]}, "run_times": {"this_property": ["Our DFT code, r²SCAN single point with density of states (12 atoms, 384 k-points, 2,250-point k-mesh for the density of states, spin-polarised): 4.1 min on 16 vCPUs (AMD EPYC)."]}}